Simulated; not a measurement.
{"material": "amorphous SiO₂/largely crystalline HfO₂ with an oxide layer of 75% Ta and 25% Ca", "family": "dipole layers between amorphous silica and largely crystalline hafnia", "design": {"dopant": "Ca", "codopant": "Ta", "share": 75}, "added_cations_1e14_per_cm2": {"Ca": 1.81, "Ta": 5.44}, "method": "Learned potentials made this structure. NEP89 quenched the two films, and PET-MAD relaxed them, and then, with every mass set to 25 u, melted the middle of the stack at 5000 K, held it at 3200 K for 4.5 ps, cooled it to 1400 K in 9 ps and then to 100 K, and relaxed it. r²SCAN at 500 eV (PAW, Γ point, dipole correction) then relaxed it for up to 12 steps, towards 0.12 eV/Å. Atoms tagged 0 stayed where the potentials put them, and those tagged 2 moved as one body. The undoped stacks' and crystalline oxides' values were calculated beforehand in the DFT code, with the same PAW files. A threshold shift is the vacuum step of a blank, which is the same stack with a layer of HfO₂, less this stack's.", "check_against_measurements": "This method missed its check: for six elements, differences between mean shifts were 0.32 V off, where 0.25 was allowed and predicting no change gives 0.44. That supports a large change's direction, and not its size. The other quantities are unchecked. No measured shift was compared for Ca.", "limits": "There is no silicon channel, gate metal or fixed charge, and the layer was put at the interface by hand. The potentials have no explicit long-range electrostatics. PET-MAD's energies favour large dipoles more than r²SCAN's do, so it probably exaggerates differences between layers. The slab's free faces can set its gap. The melt's height is fixed by an assumed volume for each oxide, which the added thickness mostly repeats.", "note": "This is one small glass. Its step scatters from glass to glass by 0.6 to 1.2 V, depending on the layer, so only the mean of many is a prediction. A state's shares are as the DFT code divides it among the atoms, and another division would give other shares.", "zero_of_the_shifts": "The blank only adds HfO₂ to HfO₂, which should shift nothing, yet its vacuum step lies 0.26 ± 0.05 V from that of the stack with no layer, for an unknown cause. So the zero of these shifts is unsure by about that much, and those from the blank were mostly more negative than the measured ones.", "threshold_shift_of_all_cells_V": {"mean": -0.268, "standard_error": 0.07, "cells": 128, "mean_from_the_stack_with_no_layer": -0.003}, "r2SCAN": {"vacuum_step_hafnia_less_silica_eV": -1.496, "slab_gap_eV": 3.143, "highest_filled_state_shares": {"O": 0.94, "Si": 0.04, "Hf": 0.0, "Ca": 0.02, "Ta": 0.0}, "lowest_empty_state_shares": {"O": 0.35, "Si": 0.01, "Hf": 0.01, "Ca": 0.0, "Ta": 0.63}, "threshold_shift_V": -0.13, "largest_force_left_eV_per_angstrom": 0.186, "dopants": {"Ca": {"effective_coordination_number": 4.18, "oxygen_bond_angstrom": 2.301, "share_of_its_oxygens_on_Si": 0.9, "share_of_its_oxygens_on_Hf": 0.0}, "Ta": {"effective_coordination_number": 4.91, "oxygen_bond_angstrom": 1.934, "share_of_its_oxygens_on_Si": 0.27, "share_of_its_oxygens_on_Hf": 0.58}}, "Si_O_Si_bridges": 42, "oxygens_on_one_Si": 12, "O_O_bonds": 0}, "structure_from_the_learned_potentials": {"cell_angstrom": [10.5, 10.5, 30.0], "elements": "O O O Si O Si Si Si O O O O O O Si O Si Si O O O O O O Si O Si O O Si Si Si O Si O O O Si Si O O O O O O O O Si O O O Si O Si O O O O O O Si O Si O Si O Si O Si O Si O O O O O O O Hf O O O O O O Hf Hf Hf O Hf O Hf O O Hf O O O O O O O O O O Hf O O Hf O O O O Hf O Hf Hf O O O O Hf O Hf O O Hf O O O Hf Hf O O Hf Hf Hf Hf O Hf Hf O O Hf Ca O O O O O O O O Ta Ta O O O Ta Ta O O O O Ta Ta O Ca O", "tags": "1010001111111110011110001100010101011111001110111010111000000010011100001121121121221222111112221212112112221122111122222121122111112122222122211111111111111111111111111", "positions_angstrom": [[5.766, 7.623, 11.726], [4.009, 0.845, 6.041], [0.419, 1.935, 13.726], [4.506, 9.771, 6.156], [3.148, 3.468, 6.509], [2.521, 4.906, 7.105], [3.13, 4.98, 10.068], [9.363, 2.942, 9.537], [5.3, 9.865, 12.926], [0.679, 6.916, 12.743], [0.904, 0.487, 15.936], [9.087, 0.896, 11.982], [1.867, 5.492, 10.933], [0.928, 8.051, 10.379], [6.991, 3.198, 13.958], [4.399, 2.02, 8.401], [7.486, 9.611, 6.348], [4.303, 2.206, 10.024], [6.276, 1.729, 13.9], [3.701, 1.04, 10.883], [7.654, 9.317, 12.338], [7.993, 0.663, 6.206], [10.472, 0.589, 6.591], [8.596, 8.468, 5.933], [6.174, 9.217, 11.707], [6.638, 4.032, 15.266], [9.773, 7.464, 6.489], [3.448, 8.718, 5.445], [9.188, 4.302, 8.619], [5.495, 0.367, 14.223], [3.411, 1.947, 7.104], [1.125, 8.303, 11.993], [0.634, 7.739, 5.6], [9.385, 1.49, 13.462], [2.069, 1.305, 7.762], [5.604, 2.493, 19.0], [0.186, 5.581, 15.183], [9.06, 9.771, 11.707], [1.535, 5.567, 12.528], [8.261, 3.198, 10.715], [2.666, 6.396, 6.397], [0.243, 10.16, 8.986], [8.992, 9.021, 10.265], [3.185, 3.405, 10.371], [8.617, 2.882, 13.869], [9.349, 5.873, 6.416], [5.969, 9.732, 10.187], [9.928, 10.267, 15.767], [2.549, 8.766, 12.459], [8.902, 1.745, 8.485], [5.717, 2.918, 10.405], [9.834, 4.478, 7.13], [4.328, 5.8, 10.763], [6.85, 3.871, 11.015], [0.282, 2.648, 10.127], [1.863, 9.152, 7.285], [10.144, 7.732, 8.066], [6.03, 9.548, 5.575], [9.42, 3.087, 6.325], [0.948, 4.583, 7.279], [9.185, 1.55, 6.884], [3.348, 5.159, 8.462], [5.701, 6.551, 10.458], [7.209, 9.273, 7.91], [2.166, 7.961, 6.171], [9.128, 10.414, 17.144], [10.323, 8.659, 9.381], [6.839, 5.418, 10.457], [1.078, 0.036, 7.647], [4.611, 9.432, 7.754], [5.838, 8.989, 8.708], [5.655, 7.423, 9.097], [2.391, 6.284, 16.385], [0.453, 4.084, 20.945], [1.614, 4.185, 24.502], [9.028, 0.369, 14.574], [8.683, 6.959, 20.391], [4.053, 0.676, 24.552], [9.59, 0.78, 19.009], [8.189, 4.229, 20.126], [1.649, 2.438, 22.546], [0.343, 2.371, 18.873], [1.613, 0.685, 24.499], [6.866, 7.679, 24.503], [0.419, 0.775, 20.879], [5.491, 4.179, 23.029], [0.243, 4.181, 23.027], [8.159, 5.928, 24.127], [2.964, 4.169, 20.689], [7.109, 2.467, 20.316], [2.722, 8.663, 15.625], [1.58, 5.673, 20.436], [4.983, 6.08, 15.04], [4.056, 4.178, 24.553], [5.49, 0.677, 23.03], [9.304, 0.68, 24.555], [5.911, 10.086, 18.616], [1.651, 9.429, 22.545], [7.97, 8.622, 18.741], [9.307, 4.18, 24.553], [10.45, 9.424, 19.312], [0.792, 7.604, 20.759], [9.622, 2.432, 22.737], [2.85, 5.676, 13.556], [3.459, 0.226, 17.408], [8.157, 9.427, 24.128], [9.627, 9.433, 22.739], [4.374, 2.427, 22.74], [6.843, 9.478, 20.338], [10.446, 9.363, 12.42], [6.901, 5.93, 22.544], [9.625, 5.93, 22.734], [3.138, 2.559, 18.817], [9.459, 3.938, 18.374], [5.947, 7.691, 20.851], [4.349, 4.201, 19.163], [8.156, 2.43, 24.13], [4.376, 9.426, 22.737], [6.902, 9.424, 22.546], [6.866, 4.182, 24.5], [1.615, 7.678, 24.496], [4.344, 0.864, 19.177], [1.652, 5.926, 22.541], [6.664, 8.927, 17.052], [3.14, 6.044, 19.079], [4.376, 5.927, 22.737], [0.24, 0.683, 23.03], [3.206, 8.972, 19.462], [6.127, 10.039, 15.455], [5.692, 4.23, 20.876], [1.638, 9.582, 20.506], [1.747, 2.471, 20.389], [9.307, 7.678, 24.549], [5.643, 0.648, 20.89], [0.243, 7.679, 23.025], [5.494, 7.677, 23.03], [2.907, 5.927, 24.125], [2.906, 2.429, 24.128], [4.056, 7.677, 24.553], [6.965, 5.888, 20.414], [2.907, 9.426, 24.127], [6.899, 2.428, 22.547], [6.863, 0.678, 24.5], [3.219, 7.69, 17.961], [1.693, 1.91, 11.51], [4.979, 7.985, 17.261], [10.135, 3.317, 16.459], [6.604, 4.01, 12.624], [7.115, 7.11, 16.242], [3.919, 0.737, 14.568], [5.962, 5.606, 18.629], [2.903, 0.742, 20.59], [1.164, 7.916, 17.803], [3.454, 5.11, 15.438], [2.71, 10.471, 15.795], [8.276, 2.264, 18.604], [9.455, 7.083, 17.187], [10.324, 8.742, 15.292], [6.424, 5.438, 16.64], [0.469, 7.189, 16.134], [0.112, 5.688, 18.953], [0.724, 4.264, 12.948], [4.464, 4.472, 16.964], [8.038, 4.817, 17.314], [0.46, 3.639, 14.838], [9.786, 7.608, 19.033], [8.183, 0.572, 20.446], [4.087, 7.741, 13.547], [2.276, 3.519, 15.264]]}, "structure_after_r2SCAN": {"cell_angstrom": [10.5, 10.5, 30.0], "elements": "O O O Si O Si Si Si O O O O O O Si O Si Si O O O O O O Si O Si O O Si Si Si O Si O O O Si Si O O O O O O O O Si O O O Si O Si O O O O O O Si O Si O Si O Si O Si O Si O O O O O O O Hf O O O O O O Hf Hf Hf O Hf O Hf O O Hf O O O O O O O O O O Hf O O Hf O O O O Hf O Hf Hf O O O O Hf O Hf O O Hf O O O Hf Hf O O Hf Hf Hf Hf O Hf Hf O O Hf Ca O O O O O O O O Ta Ta O O O Ta Ta O O O O Ta Ta O Ca O", "tags": "1010001111111110011110001100010101011111001110111010111000000010011100001121121121221222111112221212112112221122111122222121122111112122222122211111111111111111111111111", "positions_angstrom": [[5.833, 7.39, 11.66], [4.009, 0.845, 6.041], [0.111, 1.678, 13.45], [4.506, 9.771, 6.156], [3.148, 3.468, 6.509], [2.521, 4.906, 7.105], [3.03, 4.956, 10.047], [9.342, 2.941, 9.53], [5.152, 9.586, 12.784], [0.418, 6.765, 12.535], [0.544, 0.106, 15.624], [8.772, 0.715, 11.732], [1.613, 5.288, 10.73], [1.031, 8.115, 10.403], [6.693, 2.922, 13.865], [4.399, 2.02, 8.401], [7.486, 9.611, 6.348], [4.252, 2.084, 10.022], [5.974, 1.457, 13.797], [3.474, 0.962, 10.783], [7.617, 9.035, 12.313], [7.993, 0.663, 6.206], [10.472, 0.589, 6.591], [8.596, 8.468, 5.933], [6.151, 9.0, 11.674], [6.323, 3.692, 15.194], [9.773, 7.464, 6.489], [3.448, 8.718, 5.445], [9.188, 4.302, 8.619], [5.164, 0.083, 14.083], [3.411, 1.947, 7.104], [0.995, 8.218, 12.053], [0.634, 7.739, 5.6], [9.084, 1.24, 13.228], [2.069, 1.305, 7.762], [5.083, 1.903, 18.68], [-0.235, 5.3, 14.913], [8.938, 9.591, 11.604], [1.154, 5.342, 12.302], [8.226, 3.217, 10.7], [2.666, 6.396, 6.397], [0.243, 10.16, 8.986], [8.987, 8.827, 10.189], [3.371, 3.448, 10.46], [8.334, 2.621, 13.733], [9.349, 5.873, 6.416], [5.96, 9.656, 10.208], [9.563, 9.9, 15.466], [2.306, 8.594, 12.862], [8.902, 1.745, 8.485], [5.772, 2.452, 10.453], [9.834, 4.478, 7.13], [4.027, 6.035, 10.763], [6.714, 3.635, 10.959], [0.268, 2.636, 10.089], [1.863, 9.152, 7.285], [10.144, 7.732, 8.066], [6.03, 9.548, 5.575], [9.42, 3.087, 6.325], [0.948, 4.583, 7.279], [9.185, 1.55, 6.884], [3.348, 5.159, 8.462], [5.548, 6.437, 10.356], [7.209, 9.273, 7.91], [2.166, 7.961, 6.171], [8.712, 9.967, 16.815], [10.386, 8.639, 9.374], [6.411, 5.097, 10.272], [1.078, 0.036, 7.647], [4.611, 9.432, 7.754], [5.838, 8.989, 8.708], [5.655, 7.423, 9.097], [1.99, 5.77, 16.141], [-0.053, 3.529, 20.621], [1.096, 3.599, 24.18], [8.697, 0.099, 14.301], [8.168, 6.44, 20.055], [3.534, 0.09, 24.23], [9.065, 0.251, 18.72], [7.689, 3.645, 19.901], [1.131, 1.853, 22.224], [-0.184, 1.82, 18.566], [1.094, 0.099, 24.177], [6.347, 7.094, 24.181], [-0.099, 0.198, 20.563], [4.972, 3.594, 22.707], [-0.276, 3.596, 22.705], [7.64, 5.342, 23.805], [2.452, 3.608, 20.374], [6.574, 1.898, 20.001], [2.226, 8.133, 15.696], [1.087, 5.122, 20.112], [4.607, 5.602, 14.748], [3.537, 3.592, 24.231], [4.972, 0.092, 22.708], [8.785, 0.095, 24.233], [5.343, 9.449, 18.301], [1.133, 8.844, 22.223], [7.516, 8.172, 18.436], [8.788, 3.594, 24.23], [9.994, 8.906, 18.955], [0.301, 7.062, 20.451], [9.103, 1.847, 22.415], [2.49, 5.319, 13.282], [3.051, -0.143, 16.954], [7.638, 8.842, 23.806], [9.108, 8.847, 22.417], [3.855, 1.842, 22.417], [6.315, 8.906, 20.026], [10.334, 9.326, 12.368], [6.382, 5.345, 22.222], [9.106, 5.345, 22.412], [2.613, 2.0, 18.51], [8.926, 3.45, 18.123], [5.432, 7.119, 20.539], [3.854, 3.631, 18.865], [7.637, 1.844, 23.808], [3.857, 8.841, 22.415], [6.383, 8.839, 22.224], [6.347, 3.596, 24.178], [1.096, 7.093, 24.174], [3.799, 0.278, 18.852], [1.133, 5.341, 22.218], [6.291, 8.437, 16.771], [2.676, 5.531, 18.816], [3.857, 5.342, 22.415], [-0.279, 0.098, 22.707], [2.743, 8.575, 19.042], [5.719, 9.706, 15.321], [5.177, 3.636, 20.571], [1.145, 9.037, 20.174], [1.23, 1.92, 20.063], [8.788, 7.092, 24.227], [5.108, 0.055, 20.567], [-0.276, 7.093, 22.702], [4.975, 7.092, 22.708], [2.388, 5.341, 23.803], [2.387, 1.844, 23.806], [3.537, 7.091, 24.231], [6.496, 5.314, 20.123], [2.388, 8.841, 23.805], [6.38, 1.843, 22.225], [6.344, 0.093, 24.178], [2.858, 7.153, 17.668], [1.602, 1.917, 11.528], [4.748, 7.135, 17.053], [9.674, 3.013, 16.198], [6.384, 3.81, 12.553], [6.801, 6.732, 15.791], [3.567, 0.385, 14.29], [5.441, 5.04, 18.406], [2.379, 0.197, 20.297], [0.765, 7.27, 17.681], [3.051, 4.632, 15.173], [2.301, 9.967, 15.386], [7.756, 1.751, 18.288], [9.068, 6.774, 16.854], [9.963, 8.385, 14.994], [5.961, 5.187, 16.434], [0.16, 6.863, 15.878], [-0.402, 5.147, 18.661], [0.257, 4.085, 12.685], [4.007, 3.987, 16.68], [7.59, 4.605, 17.228], [-0.047, 3.383, 14.566], [9.34, 7.08, 18.724], [7.644, 0.023, 20.137], [3.983, 7.128, 13.13], [1.79, 3.165, 14.904]]}, "run_times": ["melt and quench of 2 cells with the learned potential PET-MAD, 64 runs (169 atoms): 2,121 to 4,996 s each on 4 vCPUs (AMD EPYC, Intel Xeon).", "r²SCAN relaxation, 128 runs (169 atoms): 104 to 1,045 s each on 16 vCPUs (AMD EPYC, Intel Xeon).", "HSE06 single point, 4 runs (169 atoms): 406 to 755 s each on 16 vCPUs (AMD EPYC)."]}